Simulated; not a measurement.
{"material": "amorphous Si₅₀Ca₂₃La₂₀Al₇ oxynitride with 37% N", "family": "silicate glasses and oxynitrides", "design": {"base": "Si", "second": "Al", "second_percent": 7, "third": "La", "third_percent": 20, "fourth": "Ca", "fourth_percent": 23, "nitrogen": 37}, "nominal_atomic_percent": {"Al": 2.94, "Ca": 9.66, "La": 8.4, "N": 21.45, "O": 36.53, "Si": 21.01}, "method": "One cell of this glass, which learned potentials quenched from the melt and DFT then relaxed. One cell's values scatter about the glass's. Springs kept the hot anions from pairing. So fast a quench leaves more disorder than a real glass has, and the composition may really crystallise or unmix. VASP then calculated the cells in r²SCAN+rVV10 at one k-point, without spin. A cell counts as relaxed if no force is over 0.15 eV/Å. A learned potential proposes how the ions follow a strain or a field, and directions in which it slides are pinned. That can leave one cell's modulus a fifth too high. The moduli are Voigt's averages, an upper bound. Neighbours are counted within 1.32 times the cation's usual distance to its three nearest anions, and their means are over the cations. The mean bond length averages each kind of bond's median. The formation energy is from the elements' crystals and molecules, whose runs had their own cutoff and k-meshes, with no correction. The electrons' responses are plain r²SCAN's. The spectrum is of independent electrons on a finer mesh, with the empty bands raised by HSE06's shift. Tauc's line is fitted where α is 30,000 to 200,000 per cm, and no gap is given where it ends well below the cells' lowest transitions. The index is at 633 nm, from ε∞ in a finite field, with that spectrum's dispersion.", "check_against_measurements": {"summary": "Against measurements on dense films and bulk glasses of oxides and oxynitrides, this method's mean error, and its root-mean-square error in a change, were: density 1% low and 5% (45 cases); Young's modulus 18% low and 21% (29 cases); index 1% high and 3% (34 cases); dielectric constant κ 3% low and 37% (76 cases); Tauc gap 13% low and 23% (31 cases, and 1 with no value). Over amorphous materials of all sorts, they were 1% high and 2% for 50 bond lengths, and 1% high and 13% for 53 coordination numbers. No formation energy or thermal conductivity was compared.", "properties": {"density": {"bar": "met", "least_change_taken_as_resolved": "12%"}, "Young's modulus": {"bar": "missed, with an error in a change of 21% (23% among films), against a bar of 11% and 64% for predicting no change", "least_change_taken_as_resolved": "26%"}, "refractive index": {"bar": "missed, with an error in a change of 4.1% among films, against a bar of 3.5% and 19% for predicting no change", "least_change_taken_as_resolved": "7%"}, "dielectric constant κ": {"bar": "missed, with an error in a change of 37% (45% among films), against a bar of 15% and 90% for predicting no change", "least_change_taken_as_resolved": "45%"}, "Tauc gap": {"bar": "missed, with an error in a change of 23%, against a bar of 9% and 39% for predicting no change", "least_change_taken_as_resolved": "26%"}, "mean bond length": {"bar": "missed, with an error in a change of 2.7% among films, against a bar of 2% and 22% for predicting no change", "least_change_taken_as_resolved": "4%"}, "mean coordination number": {"bar": "missed, with an error in a change of 13% (15% among films), against a bar of 10% and 69% for predicting no change", "least_change_taken_as_resolved": "17%"}}}, "atoms_in_the_cell": {"Al": 3, "Ca": 10, "La": 9, "N": 22, "O": 37, "Si": 21}, "density_g_per_cm3": 3.783, "youngs_modulus_gpa": 94.198, "mean_coordination": 4.953, "mean_bond_length_angstrom": 2.131, "formation_energy_ev_per_atom": -2.545, "static_dielectric_constant": 12.222, "refractive_index": 1.897, "tauc_gap_ev": 4.134, "bulk_modulus_gpa": 77.741, "shear_modulus_gpa": 36.284, "electronic_dielectric_constant": 3.495, "hse06_gap_between_levels_at_gamma_ev": 3.731, "failures": [], "structure_from_the_learned_potential": {"cubic_cell_side_angstrom": 11.215, "positions_angstrom": {"Al": [[5.482, 1.304, 5.816], [0.017, 7.121, 0.816], [9.356, 4.901, 2.008]], "Ca": [[0.636, 2.812, 5.536], [3.709, 8.934, 9.979], [2.797, 7.317, 6.903], [4.052, 4.066, 10.329], [9.766, 5.208, 9.863], [6.506, 5.326, 5.244], [0.657, 10.38, 1.926], [5.803, 6.146, 8.635], [0.502, 9.666, 6.672], [6.429, 11.021, 8.429]], "La": [[6.03, 1.587, 2.27], [6.09, 7.569, 2.486], [1.112, 3.279, 1.764], [1.527, 1.235, 9.676], [8.613, 7.902, 7.198], [8.306, 11.064, 5.056], [8.463, 2.931, 7.476], [0.812, 6.493, 3.843], [9.388, 1.582, 0.095]], "N": [[2.471, 4.339, 4.258], [8.454, 4.163, 5.17], [4.436, 8.98, 7.392], [9.889, 3.302, 2.809], [11.178, 4.999, 5.49], [0.059, 10.725, 9.046], [9.592, 8.93, 9.444], [9.64, 5.704, 7.384], [5.329, 8.758, 4.545], [2.219, 1.579, 4.352], [1.354, 8.242, 8.881], [0.625, 1.426, 0.631], [4.037, 2.873, 2.597], [7.559, 8.883, 0.489], [3.175, 6.471, 10.072], [5.341, 10.03, 2.031], [9.236, 7.004, 4.91], [4.623, 2.868, 5.428], [1.368, 5.532, 8.069], [8.284, 9.126, 3.179], [4.908, 5.572, 3.521], [3.592, 3.683, 8.124]], "O": [[0.458, 6.202, 10.499], [2.501, 10.626, 6.189], [1.855, 3.618, 10.065], [6.93, 2.343, 0.14], [1.013, 2.763, 7.739], [8.505, 4.405, 0.512], [10.592, 7.902, 2.536], [0.513, 7.435, 6.361], [4.193, 5.429, 6.163], [9.73, 1.858, 5.338], [7.449, 11.176, 1.179], [6.952, 9.667, 6.588], [4.673, 0.497, 7.132], [8.517, 0.343, 9.153], [5.518, 10.352, 10.447], [1.867, 7.055, 1.42], [4.467, 7.582, 0.825], [9.473, 7.069, 0.09], [6.259, 4.661, 10.192], [8.362, 6.341, 2.557], [0.693, 10.469, 4.386], [3.548, 5.052, 1.153], [7.082, 1.268, 6.555], [9.823, 10.639, 1.341], [2.861, 7.019, 4.698], [3.205, 10.356, 3.62], [6.074, 4.274, 1.568], [10.995, 5.462, 1.687], [6.356, 7.187, 6.599], [9.548, 10.242, 7.035], [9.498, 3.01, 9.461], [7.541, 7.306, 9.395], [6.153, 4.191, 7.267], [7.748, 1.848, 3.738], [3.011, 10.769, 8.85], [5.519, 0.26, 4.354], [0.441, 8.89, 0.131]], "Si": [[6.978, 3.956, 0.205], [8.491, 8.044, 10.496], [3.583, 5.578, 4.593], [3.341, 2.837, 4.197], [0.126, 5.922, 6.931], [4.597, 4.449, 2.304], [5.684, 8.663, 6.204], [4.831, 10.095, 3.652], [9.514, 5.412, 5.563], [1.584, 6.637, 9.445], [9.008, 2.851, 4.174], [2.145, 11.148, 4.597], [9.138, 7.628, 3.319], [6.253, 10.082, 0.613], [3.195, 6.616, 0.595], [3.637, 10.504, 7.391], [9.639, 10.517, 8.678], [8.481, 9.864, 1.659], [0.177, 9.127, 9.757], [1.937, 3.905, 8.425], [4.589, 3.896, 6.822]]}}, "structure_relaxed_by_dft": {"cubic_cell_side_angstrom": 11.224, "positions_angstrom": {"Al": [[5.481, 1.315, 5.831], [0.022, 7.103, 0.8], [9.372, 4.884, 2.013]], "Ca": [[0.63, 2.816, 5.504], [3.666, 8.966, 9.987], [2.807, 7.337, 6.88], [4.08, 4.015, 10.368], [9.778, 5.192, 9.872], [6.543, 5.411, 5.239], [0.611, 10.369, 1.936], [5.766, 6.15, 8.666], [0.504, 9.652, 6.696], [6.423, 11.044, 8.445]], "La": [[6.008, 1.546, 2.281], [6.093, 7.565, 2.483], [1.103, 3.259, 1.784], [1.442, 1.272, 9.647], [8.594, 7.888, 7.231], [8.308, 11.055, 5.078], [8.453, 2.952, 7.459], [0.823, 6.494, 3.833], [9.358, 1.563, 0.09]], "N": [[2.48, 4.351, 4.272], [8.448, 4.163, 5.166], [4.411, 9.032, 7.394], [9.928, 3.318, 2.855], [11.184, 5.0, 5.484], [0.038, 10.711, 9.044], [9.584, 8.914, 9.465], [9.659, 5.696, 7.386], [5.357, 8.754, 4.565], [2.222, 1.587, 4.327], [1.356, 8.255, 8.867], [0.577, 1.443, 0.621], [4.051, 2.896, 2.597], [7.535, 8.864, 0.486], [3.182, 6.489, 10.077], [5.349, 10.057, 2.058], [9.205, 6.996, 4.918], [4.626, 2.881, 5.437], [1.401, 5.548, 8.046], [8.304, 9.12, 3.17], [4.925, 5.589, 3.524], [3.669, 3.777, 8.149]], "O": [[0.448, 6.217, 10.468], [2.467, 10.688, 6.216], [1.891, 3.629, 10.045], [6.886, 2.333, 0.143], [1.102, 2.785, 7.686], [8.54, 4.349, 0.516], [10.61, 7.882, 2.541], [0.521, 7.433, 6.35], [4.223, 5.459, 6.146], [9.73, 1.859, 5.362], [7.447, 11.17, 1.164], [6.956, 9.683, 6.621], [4.667, 0.529, 7.153], [8.506, 0.315, 9.174], [5.501, 10.349, 10.457], [1.87, 7.024, 1.412], [4.463, 7.632, 0.83], [9.481, 7.058, 0.104], [6.274, 4.681, 10.23], [8.37, 6.326, 2.556], [0.677, 10.488, 4.391], [3.621, 5.079, 1.132], [7.084, 1.275, 6.569], [9.816, 10.603, 1.283], [2.858, 7.035, 4.681], [3.206, 10.339, 3.669], [6.136, 4.291, 1.61], [11.005, 5.444, 1.658], [6.332, 7.217, 6.657], [9.543, 10.213, 7.041], [9.544, 2.981, 9.449], [7.544, 7.275, 9.411], [6.202, 4.226, 7.243], [7.767, 1.826, 3.72], [2.982, 10.818, 8.874], [5.511, 0.259, 4.384], [0.452, 8.873, 0.128]], "Si": [[6.991, 3.948, 0.226], [8.488, 8.024, 10.514], [3.594, 5.595, 4.587], [3.349, 2.848, 4.2], [0.135, 5.918, 6.927], [4.636, 4.463, 2.306], [5.674, 8.693, 6.232], [4.837, 10.093, 3.68], [9.52, 5.407, 5.564], [1.596, 6.646, 9.431], [9.008, 2.844, 4.184], [2.136, 11.168, 4.606], [9.144, 7.621, 3.324], [6.234, 10.069, 0.618], [3.215, 6.629, 0.581], [3.616, 10.555, 7.41], [9.627, 10.495, 8.692], [8.471, 9.849, 1.643], [0.175, 9.118, 9.759], [2.001, 3.936, 8.405], [4.628, 3.93, 6.81]]}}, "run_times": ["melt and quench on the learned potential PET-MAD-S 1.6 (with VASP's single points, to correct its pressure), 6 runs (98 to 102 atoms): 6,289 to 9,777 s each on 4 vCPUs (AMD EPYC).", "r²SCAN+rVV10 relaxation in VASP, 6 runs (98 to 102 atoms): 465 to 2,640 s each on 16 vCPUs (AMD EPYC).", "r²SCAN response to a field in VASP, 4 runs (98 to 102 atoms): 1,716 to 4,133 s each on 16 vCPUs (AMD EPYC).", "r²SCAN+rVV10 force constants in VASP, 4 runs (98 to 102 atoms): 547 to 2,097 s each on 16 vCPUs (AMD EPYC, Intel Xeon).", "r²SCAN+rVV10 elastic constants in VASP, 6 runs (98 to 102 atoms): 913 to 1,503 s each on 16 vCPUs (AMD EPYC, Intel Xeon).", "HSE06 levels in VASP, 4 runs (98 to 102 atoms): 241 to 409 s each on 16 vCPUs (AMD EPYC).", "r²SCAN optical spectrum in VASP, 4 runs (98 to 102 atoms): 851 to 1,090 s each on 16 vCPUs (AMD EPYC)."]}